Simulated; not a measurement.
{"formula": "Rb2CdTiS4", "space_group": "Pmmn", "property": "refractive index and optical absorption", "method": {"name": "r²SCAN+rVV10 by independent particles, moved to HSE06's gap, without excitons, local fields, phonons or spin–orbit coupling", "program": "dft", "known_error": "In our tests on 54 crystals with direct gaps over 1.2 eV, it missed the refractive index measured below the gap by 3% on average, while Abbe numbers were about a quarter too high, and absorption near the edge was often only half the measured."}, "notes": ["The onsets share the error of HSE06's gap. In our tests on 150 semiconductors to which it gave 1 to 4 eV, HSE06 missed the measured gap by 0.3 eV on average, and was up to about 1 eV too narrow in ionic ones.", "The remaining notes are on the crystal's structure and ground state.", "The gap in r²SCAN+rVV10 is typically 20 to 30% too narrow, by our tests."], "values": {"refractive_index_at_long_wavelengths": 2.11, "electronic_permittivity": 4.45, "refractive_index_at_589_nm": 2.24, "refractive_index_at_589_nm_by_polarisation": {"along a": 2.24, "along b": 2.27, "along c": 2.22}, "birefringence_at_long_wavelengths": 0.033, "birefringence_at_589_nm": 0.057, "abbe_number": 10, "onset_of_direct_absorption_at_1_per_μm_eV": 3.27, "onset_above_band_gap_eV": 0.46, "onset_of_direct_absorption_at_10_per_μm_eV": 3.55, "direct_absorption_at_589_nm_per_μm": 0, "efficiency_of_an_ideal_solar_cell_0.5_μm_thick_by_direct_absorption_percent": 2.7}, "structure": {"origin_choice": 2, "cell": {"a": 7.281, "b": 8.027, "c": 8.15}, "sites": [["Rb", "4e", 0.25, 0.5045, 0.2493], ["Cd", "2a", 0.25, 0.25, 0.8051], ["Ti", "2b", 0.25, 0.75, 0.8164], ["S", "4e", 0.25, 0.5191, 0.6514], ["S", "4f", 0.5062, 0.25, 0.0194]], "relaxed_in": "r²SCAN+rVV10", "starting_structure": "a calculated one from the Alexandria database"}, "ground_state": {"method": "r²SCAN+rVV10", "program": "dft", "energy_above_hull_meV_per_atom": 83, "magnetic_order": "none"}, "notes_on_the_results": {"notes": ["Every transition is moved up by 0.73 eV, which makes the least direct gap 2.88 eV, as in HSE06. The band gap in HSE06 is 2.81 eV, and without phonons nothing is absorbed between the two.", "The transition across r²SCAN+rVV10's least direct gap, at Γ, is forbidden or nearly so: its Kane energy 2|p|²/m is under 0.01 eV. The first transition at that point whose mean Kane energy is 1 eV or more lies 0.68 eV higher.", "Direct absorption that is under 1 per μm, but can still matter in a thick piece, begins at the least direct gap of 2.88 eV.", "Some polarisation reaches 1 per μm at 3.20 eV, and at 3.51 eV all of them do, a spread of 0.31 eV. By axis, it is first reached at 3.25 eV along a, 3.20 eV along b and 3.51 eV along c.", "Up to 10 eV, the mean ε₂, smoothed by 0.1 eV, has peaks of 5.9 at 4.7 eV and 4.9 at 5.7 eV.", "Sunlight (AM1.5G) offers 3.0 mA/cm² above the band gap of 2.81 eV, of which a film 500 nm thick on a mirror, with no reflection at its front, absorbs 1.2 by direct transitions. With only the radiative loss of a perfect absorber with that gap, a film's efficiency would be 2.7%.", "The remaining notes are on the crystal's structure and ground state.", "The crystal's relaxation began in space group Pmn2_1 with 16 atoms in the primitive cell, and ended within 0.03 Å of the higher symmetry of space group Pmmn."]}, "run_times": {"this_property": ["HSE06 single point with band energies (16 atoms, 36 k-points, bands at 6 k-points): 29 s on 32 vCPUs (Intel Xeon).", "r²SCAN+rVV10 single point with independent-particle optics (16 atoms, 36 k-points, 18-point k-mesh for the optics, 168 bands, k·p interpolation between the k-points): 2.4 min on 4 vCPUs (Intel Xeon).", "r²SCAN+rVV10 single point with independent-particle optics (16 atoms, 36 k-points, 1 k-point for the optics, 41 empty bands): 85 s on 4 vCPUs (Intel Xeon).", "Together these used 31 vCPU-minutes."]}}